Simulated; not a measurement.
{"series": "Al(CH3CH(CH2)CH3)(CH3O)* → Al(CH3O)* + CH3CH(CH2)CH3* (CH3CH(CH2)CH3 is isobutyl, C4H9), on the clean faces of conductors", "what_changes": "the face", "about": "These values are gathered from the members' own records, and the series may have further members that aren't given here. A pair of members is compared in the methods that have both. The methods disagree on it if two put it in opposite orders, each by more than any stated margin, and it's otherwise too close to tell if one is within that margin. Signs are counted likewise. A percentage is null where the mean size is within the margin. Agreement between methods doesn't show that they're right.", "quantities": [{"quantity": "the reaction's energy, in eV", "methods_and_checks": ["Plane-wave PAW DFT. rev-vdW-DF2 made the structures and vibrations, from starts that learned potentials proposed, and r²SCAN+rVV10, optB88-vdW and RPBE are single points on those structures. optB88-vdW is close kin to rev-vdW-DF2, so their agreement shows little, and RPBE has no dispersion, so it binds large fragments too weakly. A star marks what is adsorbed. Each fragment is alone in its cell on a clean face, where a film that grows is crowded and rough. Energies are electronic, with no zero-point energy unless they say so. Against 9 binding energies of H, O and small molecules on Ru, Rh and Ir, derived from measurements, the mean absolute error was 0.33 eV (29% of the mean size) in rev-vdW-DF2, 0.49 (43%) in r²SCAN+rVV10, 0.33 (29%) in optB88-vdW and 0.29 (25%) in RPBE. In rev-vdW-DF2, all of them were too strong. RPBE's error is mostly that of NH₃ and two alkanes, which it binds too weakly or not at all. In rev-vdW-DF2, 7 differences between them of over 0.2 eV (0.61 on average) were 25% off, and 100% had the right sign. So rev-vdW-DF2 missed our pass mark (0.2 eV and 25%, with differences under 50% off and 85% right in sign). Trends between faces are barely tested. No measured case had a halogen, a precursor or a large ligand, or was on Mo or a compound. In all 26 whole reactions that were checked against tabulated enthalpies (of metal halides, carbonyls and RuO₄), all four methods put the way from the gaseous precursor to the film too far uphill, by a mean 1.6 to 1.9 eV a molecule (47% to 57% of the mean size). Their spread doesn't show this error, and how it's shared among the steps is unknown."], "members": [{"member": "Al₃Ta(110)", "rev-vdW-DF2": 0.87, "r²SCAN+rVV10": 1.06, "optB88-vdW": 0.87, "RPBE": 0.85}, {"member": "D0₂₃-ZrAl₃(110)", "rev-vdW-DF2": 0.73, "r²SCAN+rVV10": 0.77, "optB88-vdW": 0.76, "RPBE": 0.72}], "agreement": {"margin": 0.05, "all methods but RPBE": {"on_each_member's_sign": {"agree": 2, "disagree": 0}, "on_each_pair's_order": {"agree": 1, "disagree": 0}}, "all methods": {"on_each_member's_sign": {"agree": 2, "disagree": 0}, "on_each_pair's_order": {"agree": 1, "disagree": 0}}, "r²SCAN+rVV10 against rev-vdW-DF2": {"on_each_member's_sign": {"agree": 2, "disagree": 0}, "on_each_pair's_order": {"agree": 1, "disagree": 0}, "mean_difference": 0.115, "mean_absolute_difference_as_percent_of_the_mean_size": 14.4, "mean_absolute_difference_in_changes_between_members_as_percent_of_their_mean_size": 107.1}, "optB88-vdW against rev-vdW-DF2": {"on_each_member's_sign": {"agree": 2, "disagree": 0}, "on_each_pair's_order": {"agree": 1, "disagree": 0}, "mean_difference": 0.015, "mean_absolute_difference_as_percent_of_the_mean_size": 1.9, "mean_absolute_difference_in_changes_between_members_as_percent_of_their_mean_size": 21.4}, "RPBE against rev-vdW-DF2": {"on_each_member's_sign": {"agree": 2, "disagree": 0}, "on_each_pair's_order": {"agree": 1, "disagree": 0}, "mean_difference": -0.015, "mean_absolute_difference_as_percent_of_the_mean_size": 1.9, "mean_absolute_difference_in_changes_between_members_as_percent_of_their_mean_size": 7.1}}}, {"quantity": "the barrier, as the rise from the reactants to the highest of them, the top and the products, in eV", "methods_and_checks": ["Plane-wave PAW DFT. rev-vdW-DF2 made the structures and vibrations, from starts that learned potentials proposed, and r²SCAN+rVV10, optB88-vdW and RPBE are single points on those structures. optB88-vdW is close kin to rev-vdW-DF2, so their agreement shows little, and RPBE has no dispersion, so it binds large fragments too weakly. A star marks what is adsorbed. Each fragment is alone in its cell on a clean face, where a film that grows is crowded and rough. Energies are electronic, with no zero-point energy unless they say so. Against 15 barriers of small molecules on Ru, Rh, Ir and NiAl, derived from measurements (three are those of functionals that match molecular beams, one of them RPBE), the mean absolute error was 0.41 eV (46% of the mean size) in rev-vdW-DF2, 0.50 (55%) in r²SCAN+rVV10, 0.35 (39%) in optB88-vdW and 0.16 (18%) in RPBE. On average rev-vdW-DF2 put the 7 from the gas 0.56 eV (77%) too low, the 5 splittings on the surface 0.29 eV (31%) too low and the 3 recombinations 0.28 eV (22%) too high. In rev-vdW-DF2, 29 differences between them of over 0.2 eV (0.87 on average) were 58% off, and 86% had the right sign. So rev-vdW-DF2 missed our pass mark (0.2 eV and 25%, with differences under 50% off and 85% right in sign). RPBE met it. Trends between faces are barely tested. No measured case had a halogen, a precursor or a large ligand, or was on Mo or a silicide. In all 26 whole reactions that were checked against tabulated enthalpies (of metal halides, carbonyls and RuO₄), all four methods put the way from the gaseous precursor to the film too far uphill, by a mean 1.6 to 1.9 eV a molecule (47% to 57% of the mean size). Their spread doesn't show this error, and how it's shared among the steps is unknown."], "members": [{"member": "Al₃Ta(110)", "note": "On the lowest proposed path DFT found no saddle, and its products relaxed straight back to the reactants. The path may rise further, so the barrier is a lower bound for it.", "rev-vdW-DF2": 1.09, "r²SCAN+rVV10": 1.18, "optB88-vdW": 1.1, "RPBE": 1.02}, {"member": "D0₂₃-ZrAl₃(110)", "rev-vdW-DF2": 0.92, "r²SCAN+rVV10": 0.93, "optB88-vdW": 0.95, "RPBE": 0.85}], "agreement": {"margin": 0.05, "all methods but RPBE": {"on_each_member's_sign": {"agree": 2, "disagree": 0}, "on_each_pair's_order": {"agree": 1, "disagree": 0}}, "all methods": {"on_each_member's_sign": {"agree": 2, "disagree": 0}, "on_each_pair's_order": {"agree": 1, "disagree": 0}}, "r²SCAN+rVV10 against rev-vdW-DF2": {"on_each_member's_sign": {"agree": 2, "disagree": 0}, "on_each_pair's_order": {"agree": 1, "disagree": 0}, "mean_difference": 0.05, "mean_absolute_difference_as_percent_of_the_mean_size": 5.0, "mean_absolute_difference_in_changes_between_members_as_percent_of_their_mean_size": 47.1}, "optB88-vdW against rev-vdW-DF2": {"on_each_member's_sign": {"agree": 2, "disagree": 0}, "on_each_pair's_order": {"agree": 1, "disagree": 0}, "mean_difference": 0.02, "mean_absolute_difference_as_percent_of_the_mean_size": 2.0, "mean_absolute_difference_in_changes_between_members_as_percent_of_their_mean_size": 11.8}, "RPBE against rev-vdW-DF2": {"on_each_member's_sign": {"agree": 2, "disagree": 0}, "on_each_pair's_order": {"agree": 1, "disagree": 0}, "mean_difference": -0.07, "mean_absolute_difference_as_percent_of_the_mean_size": 7.0, "mean_absolute_difference_in_changes_between_members_as_percent_of_their_mean_size": 0.0}}}]}